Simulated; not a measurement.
{"formula": "KGdGeS4", "space_group": "P2_1", "property": "band gap", "method": {"name": "HSE06, without phonons or spin–orbit coupling", "program": "dft", "known_error": "In our tests on 150 semiconductors to which it gave 1 to 4 eV, HSE06 missed the measured gap by 0.3 eV on average, and was up to about 1 eV too narrow in ionic ones."}, "notes": ["HSE06 with spin–orbit coupling isn't set up here for magnets.", "Coordinates of k are in the reciprocal axes of the conventional cell.", "The remaining notes are on the crystal's structure and ground state.", "r²SCAN+rVV10 can choose the wrong magnetic order, or give one to a crystal that really has none."], "caution": "The crystal's structure or ground state is in some doubt; see the notes after the results.", "values": {"band_gap_eV": 3.42, "gap_type": "indirect", "valence_top_at": "Γ", "conduction_bottom_at": "zone-boundary point k = (0.5, 0, 0)", "least_direct_gap_eV": 3.52, "least_direct_gap_at": "Γ", "band_gap_with_spin_orbit_eV": null}, "structure": {"cell": {"a": 6.497, "b": 6.655, "c": 8.528, "beta": 107.82}, "sites": [["K", "2a", 0.2378, 0, 0.437], ["Gd", "2a", 0.2701, 0.0151, 0.9472], ["Ge", "2a", 0.2788, 0.4811, 0.1794], ["S", "2a", 0.0785, 0.4787, 0.3428], ["S", "2a", 0.0707, 0.4206, 0.9252], ["S", "2a", 0.4726, 0.7418, 0.7749], ["S", "2a", 0.4847, 0.7519, 0.2085]], "relaxed_in": "r²SCAN+rVV10", "starting_structure": "a calculated one from the Materials Project"}, "ground_state": {"method": "r²SCAN+rVV10", "program": "dft", "energy_above_hull_meV_per_atom": 0, "band_gap_eV": 2.72, "magnetic_order": "antiferromagnetic", "kind_of_order_is_decided_in_this_method": false}, "notes_on_the_results": {"notes": ["The remaining notes are on the crystal's structure and ground state.", "The magnetic order is undecided, since the lowest states are too close to rank with confidence.", "The gap depends on the order: in r²SCAN+rVV10 and on the same k-points, another state, with a net moment of 7.0 μB per formula unit, has a gap that is 0.08 eV narrower."]}, "run_times": {"this_property": ["HSE06 single point with band energies (14 atoms, 24 k-points, bands at 5 k-points, spin-polarised): 72 s on 16 vCPUs (AMD EPYC)."]}}